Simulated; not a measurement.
{"series": "β-hydride elimination, as the crystal changes (reaction: C₂H₅* → H* + C₂H₄(g); face: (001)-2×1; cover of the other sites: H; site: the two atoms of one dimer; other atom's group: H)", "what_changes": "the crystal", "about": "These values are gathered from the members' own records, and the series may have further members that aren't given here. A pair of members is compared in the methods that have both. The methods disagree on it if two put it in opposite orders, each by more than any stated margin, and it's otherwise too close to tell if one is within that margin. Signs are counted likewise. A percentage is null where the mean size is within the margin. Agreement between methods doesn't show that they're right.", "quantities": [{"quantity": "the barrier from the lowest earlier minimum on the surface to the saddle, in eV", "methods_and_checks": [{"for": ["3C-SiC, at the two atoms of one dimer (Si–C₂H₅ and Si–H)", "Ge, at the two atoms of one dimer (Ge–C₂H₅ and Ge–H)", "diamond, at the two atoms of one dimer (C–C₂H₅ and C–H)"], "about": "Plane-wave PAW DFT on slabs in the DFT code, with no zero-point terms. A learned potential proposed the structures, r²SCAN+rVV10 converged them, and any other method is a single point on those. Too few measurements were found to check this sort of step. Against 2 barriers to ethylene's leaving from ethyl groups on Si(001), with and without Ge, with zero-point terms added and the lowest of our mechanisms for each, r²SCAN+rVV10 was off by 0.06 eV on average (3% of their mean size), and too high in 1. On the same structures the error was 0.17 eV (9%) in HSE06-D3(BJ), 0.16 eV (8%) in rev-vdW-DF2, 0.59 eV (31%) in RPBE. Both references rest on desorption peaks with an assumed prefactor, and are uncertain by about 15%. RPBE has no dispersion term, so can put a state that dispersion binds, as it does a large adsorbed molecule, far too high. The methods' agreement is therefore also counted without it."}, {"for": ["Si, at the two atoms of one dimer (Si–C₂H₅ and Si–H)"], "about": "Plane-wave PAW DFT on slabs in the DFT code, with no zero-point terms. A learned potential proposed the structures, r²SCAN+rVV10 converged them, and any other method is a single point on those. Too few measurements were found to check this sort of step. Against 2 barriers to ethylene's leaving from ethyl groups on Si(001), with and without Ge, with zero-point terms added and the lowest of our mechanisms for each, r²SCAN+rVV10 was off by 0.06 eV on average (3% of their mean size), and too high in 1. On the same structures the error was 0.17 eV (9%) in HSE06-D3(BJ), 0.16 eV (8%) in rev-vdW-DF2, 0.59 eV (31%) in RPBE. Both references rest on desorption peaks with an assumed prefactor, and are uncertain by about 15%. RPBE has no dispersion term, so can put a state that dispersion binds, as it does a large adsorbed molecule, far too high. The methods' agreement is therefore also counted without it. A value “on a cluster” is a hybrid's on the slab, corrected to the named method on a cluster that is cut from it, and so isn't independent of that hybrid's."}], "members": [{"member": "3C-SiC, at the two atoms of one dimer (Si–C₂H₅ and Si–H)", "note": "Its own record lists a doubt.", "r²SCAN+rVV10": 3.61, "HSE06-D3(BJ)": 3.67, "rev-vdW-DF2": 3.46, "RPBE": 3.64}, {"member": "Ge, at the two atoms of one dimer (Ge–C₂H₅ and Ge–H)", "note": "Other bonds changed too, so its value isn't this step's."}, {"member": "Si, at the two atoms of one dimer (Si–C₂H₅ and Si–H)", "r²SCAN+rVV10": 3.53, "CCSD(T) on a cluster": 3.83, "HSE06-D3(BJ)": 3.64, "rev-vdW-DF2": 3.33, "RPBE": 3.36, "ωB97M-V": 3.78}, {"member": "diamond, at the two atoms of one dimer (C–C₂H₅ and C–H)", "note": "No path was found."}], "agreement": {"margin": 0.03, "all methods but RPBE and CCSD(T) on a cluster": {"on_each_member's_sign": {"agree": 2, "disagree": 0}, "on_each_pair's_order": {"agree": 0, "disagree": 0, "too_close_to_tell": 1}}, "all methods": {"on_each_member's_sign": {"agree": 2, "disagree": 0}, "on_each_pair's_order": {"agree": 0, "disagree": 0, "too_close_to_tell": 1}}, "HSE06-D3(BJ) against r²SCAN+rVV10": {"on_each_member's_sign": {"agree": 2, "disagree": 0}, "on_each_pair's_order": {"agree": 0, "disagree": 0, "too_close_to_tell": 1}, "mean_difference": 0.085, "mean_absolute_difference_as_percent_of_the_mean_size": 2.4, "mean_absolute_difference_in_changes_between_members_as_percent_of_their_mean_size": 62.5}, "rev-vdW-DF2 against r²SCAN+rVV10": {"on_each_member's_sign": {"agree": 2, "disagree": 0}, "on_each_pair's_order": {"agree": 1, "disagree": 0}, "mean_difference": -0.175, "mean_absolute_difference_as_percent_of_the_mean_size": 4.9, "mean_absolute_difference_in_changes_between_members_as_percent_of_their_mean_size": 62.5}, "RPBE against r²SCAN+rVV10": {"on_each_member's_sign": {"agree": 2, "disagree": 0}, "on_each_pair's_order": {"agree": 1, "disagree": 0}, "mean_difference": -0.07, "mean_absolute_difference_as_percent_of_the_mean_size": 2.8, "mean_absolute_difference_in_changes_between_members_as_percent_of_their_mean_size": 250.0}}}, {"quantity": "the largest rise on the whole way from the reactants to the products, any desorption included, in eV", "methods_and_checks": [{"for": ["3C-SiC, at the two atoms of one dimer (Si–C₂H₅ and Si–H)", "Ge, at the two atoms of one dimer (Ge–C₂H₅ and Ge–H)", "diamond, at the two atoms of one dimer (C–C₂H₅ and C–H)"], "about": "Plane-wave PAW DFT on slabs in the DFT code, with no zero-point terms. A learned potential proposed the structures, r²SCAN+rVV10 converged them, and any other method is a single point on those. Too few measurements were found to check this sort of step. Against 2 barriers to ethylene's leaving from ethyl groups on Si(001), with and without Ge, with zero-point terms added and the lowest of our mechanisms for each, r²SCAN+rVV10 was off by 0.06 eV on average (3% of their mean size), and too high in 1. On the same structures the error was 0.17 eV (9%) in HSE06-D3(BJ), 0.16 eV (8%) in rev-vdW-DF2, 0.59 eV (31%) in RPBE. Both references rest on desorption peaks with an assumed prefactor, and are uncertain by about 15%. RPBE has no dispersion term, so can put a state that dispersion binds, as it does a large adsorbed molecule, far too high. The methods' agreement is therefore also counted without it."}, {"for": ["Si, at the two atoms of one dimer (Si–C₂H₅ and Si–H)"], "about": "Plane-wave PAW DFT on slabs in the DFT code, with no zero-point terms. A learned potential proposed the structures, r²SCAN+rVV10 converged them, and any other method is a single point on those. Too few measurements were found to check this sort of step. Against 2 barriers to ethylene's leaving from ethyl groups on Si(001), with and without Ge, with zero-point terms added and the lowest of our mechanisms for each, r²SCAN+rVV10 was off by 0.06 eV on average (3% of their mean size), and too high in 1. On the same structures the error was 0.17 eV (9%) in HSE06-D3(BJ), 0.16 eV (8%) in rev-vdW-DF2, 0.59 eV (31%) in RPBE. Both references rest on desorption peaks with an assumed prefactor, and are uncertain by about 15%. RPBE has no dispersion term, so can put a state that dispersion binds, as it does a large adsorbed molecule, far too high. The methods' agreement is therefore also counted without it. A value “on a cluster” is a hybrid's on the slab, corrected to the named method on a cluster that is cut from it, and so isn't independent of that hybrid's."}], "members": [{"member": "3C-SiC, at the two atoms of one dimer (Si–C₂H₅ and Si–H)", "note": "Its own record lists a doubt.", "r²SCAN+rVV10": 3.61, "HSE06-D3(BJ)": 3.67, "rev-vdW-DF2": 3.46, "RPBE": 3.64}, {"member": "Ge, at the two atoms of one dimer (Ge–C₂H₅ and Ge–H)", "note": "Other bonds changed too, so its value isn't this step's."}, {"member": "Si, at the two atoms of one dimer (Si–C₂H₅ and Si–H)", "r²SCAN+rVV10": 3.53, "CCSD(T) on a cluster": 3.83, "HSE06-D3(BJ)": 3.64, "rev-vdW-DF2": 3.33, "RPBE": 3.36, "ωB97M-V": 3.78}, {"member": "diamond, at the two atoms of one dimer (C–C₂H₅ and C–H)", "note": "No path was found."}], "agreement": {"margin": 0.03, "all methods but RPBE and CCSD(T) on a cluster": {"on_each_member's_sign": {"agree": 2, "disagree": 0}, "on_each_pair's_order": {"agree": 0, "disagree": 0, "too_close_to_tell": 1}}, "all methods": {"on_each_member's_sign": {"agree": 2, "disagree": 0}, "on_each_pair's_order": {"agree": 0, "disagree": 0, "too_close_to_tell": 1}}, "HSE06-D3(BJ) against r²SCAN+rVV10": {"on_each_member's_sign": {"agree": 2, "disagree": 0}, "on_each_pair's_order": {"agree": 0, "disagree": 0, "too_close_to_tell": 1}, "mean_difference": 0.085, "mean_absolute_difference_as_percent_of_the_mean_size": 2.4, "mean_absolute_difference_in_changes_between_members_as_percent_of_their_mean_size": 62.5}, "rev-vdW-DF2 against r²SCAN+rVV10": {"on_each_member's_sign": {"agree": 2, "disagree": 0}, "on_each_pair's_order": {"agree": 1, "disagree": 0}, "mean_difference": -0.175, "mean_absolute_difference_as_percent_of_the_mean_size": 4.9, "mean_absolute_difference_in_changes_between_members_as_percent_of_their_mean_size": 62.5}, "RPBE against r²SCAN+rVV10": {"on_each_member's_sign": {"agree": 2, "disagree": 0}, "on_each_pair's_order": {"agree": 1, "disagree": 0}, "mean_difference": -0.07, "mean_absolute_difference_as_percent_of_the_mean_size": 2.8, "mean_absolute_difference_in_changes_between_members_as_percent_of_their_mean_size": 250.0}}}, {"quantity": "the reaction energy, in eV", "methods_and_checks": [{"for": ["3C-SiC, at the two atoms of one dimer (Si–C₂H₅ and Si–H)", "Ge, at the two atoms of one dimer (Ge–C₂H₅ and Ge–H)", "diamond, at the two atoms of one dimer (C–C₂H₅ and C–H)"], "about": "Plane-wave PAW DFT on slabs in the DFT code, with no zero-point terms. A learned potential proposed the structures, r²SCAN+rVV10 converged them, and any other method is a single point on those. Too few measurements were found to check this sort of step. Against 2 barriers to ethylene's leaving from ethyl groups on Si(001), with and without Ge, with zero-point terms added and the lowest of our mechanisms for each, r²SCAN+rVV10 was off by 0.06 eV on average (3% of their mean size), and too high in 1. On the same structures the error was 0.17 eV (9%) in HSE06-D3(BJ), 0.16 eV (8%) in rev-vdW-DF2, 0.59 eV (31%) in RPBE. Both references rest on desorption peaks with an assumed prefactor, and are uncertain by about 15%. RPBE has no dispersion term, so can put a state that dispersion binds, as it does a large adsorbed molecule, far too high. The methods' agreement is therefore also counted without it."}, {"for": ["Si, at the two atoms of one dimer (Si–C₂H₅ and Si–H)"], "about": "Plane-wave PAW DFT on slabs in the DFT code, with no zero-point terms. A learned potential proposed the structures, r²SCAN+rVV10 converged them, and any other method is a single point on those. Too few measurements were found to check this sort of step. Against 2 barriers to ethylene's leaving from ethyl groups on Si(001), with and without Ge, with zero-point terms added and the lowest of our mechanisms for each, r²SCAN+rVV10 was off by 0.06 eV on average (3% of their mean size), and too high in 1. On the same structures the error was 0.17 eV (9%) in HSE06-D3(BJ), 0.16 eV (8%) in rev-vdW-DF2, 0.59 eV (31%) in RPBE. Both references rest on desorption peaks with an assumed prefactor, and are uncertain by about 15%. RPBE has no dispersion term, so can put a state that dispersion binds, as it does a large adsorbed molecule, far too high. The methods' agreement is therefore also counted without it. A value “on a cluster” is a hybrid's on the slab, corrected to the named method on a cluster that is cut from it, and so isn't independent of that hybrid's."}], "members": [{"member": "3C-SiC, at the two atoms of one dimer (Si–C₂H₅ and Si–H)", "note": "Its own record lists a doubt.", "r²SCAN+rVV10": 1.53, "HSE06-D3(BJ)": 1.65, "rev-vdW-DF2": 1.38, "RPBE": 0.86}, {"member": "Ge, at the two atoms of one dimer (Ge–C₂H₅ and Ge–H)", "note": "Its own record lists a doubt.", "r²SCAN+rVV10": 1.59, "HSE06-D3(BJ)": 1.69, "rev-vdW-DF2": 1.44, "RPBE": 0.98, "ωB97M-V": 1.54}, {"member": "Si, at the two atoms of one dimer (Si–C₂H₅ and Si–H)", "r²SCAN+rVV10": 1.66, "CCSD(T) on a cluster": 1.58, "HSE06-D3(BJ)": 1.77, "rev-vdW-DF2": 1.53, "RPBE": 1.03, "ωB97M-V": 1.64}, {"member": "diamond, at the two atoms of one dimer (C–C₂H₅ and C–H)", "r²SCAN+rVV10": 1.03, "HSE06-D3(BJ)": 1.08, "rev-vdW-DF2": 0.92, "RPBE": 0.18, "ωB97M-V": 1.05}], "agreement": {"margin": 0.03, "all methods but RPBE and CCSD(T) on a cluster": {"on_each_member's_sign": {"agree": 4, "disagree": 0}, "on_each_pair's_order": {"agree": 6, "disagree": 0}}, "all methods": {"on_each_member's_sign": {"agree": 4, "disagree": 0}, "on_each_pair's_order": {"agree": 6, "disagree": 0}}, "HSE06-D3(BJ) against r²SCAN+rVV10": {"on_each_member's_sign": {"agree": 4, "disagree": 0}, "on_each_pair's_order": {"agree": 6, "disagree": 0}, "mean_difference": 0.095, "mean_absolute_difference_as_percent_of_the_mean_size": 6.5, "mean_absolute_difference_in_changes_between_members_as_percent_of_their_mean_size": 11.3}, "rev-vdW-DF2 against r²SCAN+rVV10": {"on_each_member's_sign": {"agree": 4, "disagree": 0}, "on_each_pair's_order": {"agree": 6, "disagree": 0}, "mean_difference": -0.135, "mean_absolute_difference_as_percent_of_the_mean_size": 9.3, "mean_absolute_difference_in_changes_between_members_as_percent_of_their_mean_size": 7.2}, "ωB97M-V against r²SCAN+rVV10": {"on_each_member's_sign": {"agree": 3, "disagree": 0}, "on_each_pair's_order": {"agree": 3, "disagree": 0}, "mean_difference": -0.0167, "mean_absolute_difference_as_percent_of_the_mean_size": 2.1, "mean_absolute_difference_in_changes_between_members_as_percent_of_their_mean_size": 11.1}, "RPBE against r²SCAN+rVV10": {"on_each_member's_sign": {"agree": 4, "disagree": 0}, "on_each_pair's_order": {"agree": 6, "disagree": 0}, "mean_difference": -0.69, "mean_absolute_difference_as_percent_of_the_mean_size": 47.5, "mean_absolute_difference_in_changes_between_members_as_percent_of_their_mean_size": 39.0}}}]}